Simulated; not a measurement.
{"formula": "Ti4CN", "space_group": "P2_1/c", "property": "optical response and colour of a metal", "method": {"name": "r²SCAN", "program": "dft", "known_error": "In our tests on 21 metals, its reflectance near 633 nm missed the measured one by 4 percentage points in the median, but by 19 to 28 in copper, TiN and AuAl₂, and in an earlier test by 38 in VN."}, "notes": ["The spectrum is that of independent particles, without local fields or spin–orbit coupling. The free electrons' damping isn't calculated, but taken as 0.1 eV. The transitions between bands are smeared by 0.1 eV, and their lifetimes, which would smooth peaks and dips, are left out.", "A reflectance is a flat surface's at normal incidence, and the colour is that of its mirror reflection in daylight. They and ε are means over polarisations. The film is free-standing and has that mean ε, and the sunlight is AM1.5G. The sphere is far smaller than the wavelength, and a value for a range is a mean over photon energy.", "The lowest plasmon is taken as the first energy at which ε₁ rises through zero with an ε₂ under 2, or under 5 if that zero is sharp. The strongest peak of energy loss can lie far higher. Over 8 eV ε₁ often grazes zero, so the plasmon can be many eV wide, and another zero could have counted. Its energy hasn't been tested against measurement."], "values": {"unscreened_plasma_energy_of_free_electrons_eV": 3.49, "least_unscreened_plasma_energy_over_polarisations_eV": 3.31, "polarisation_of_plasmon_and_onset": "in the direction in which the crystal conducts best", "lowest_plasmon_eV": 15.32, "interband_onset_eV": null, "reflectance_percent": {"450 nm": 46, "550 nm": 46, "633 nm": 46, "650 nm": 46}, "permittivity_at_633_nm": {"ε1": 5.0, "ε2": 17}, "interband_ε2": {"0.5 eV": 27, "0.75 eV": 23, "1 eV": 21, "1.25 eV": 22, "1.5 eV": 19, "2 eV": 17, "3 eV": 13, "5 eV": 7.7}, "colour_CIELAB": {"L*": 73, "a*": 0, "b*": 0, "C*": 1}, "sunlight_absorbed_by_an_opaque_piece_percent": 50, "daylight_through_a_10_nm_film_percent": 27, "width_of_hyperbolic_range_eV": 0.0, "absorption_of_a_small_sphere_in_water_um2_per_um3": {"400 to 700 nm": 14, "700 to 1350 nm": 6.5}, "mean_interband_ε2_from_800_to_2500_nm": 22}, "structure": {"cell": {"a": 5.85, "b": 4.971, "c": 5.851, "beta": 116.53}, "sites": [["Ti", "4e", 0.1537, 0.2013, 0.3551], ["Ti", "4e", 0.3562, 0.7019, 0.6529], ["C", "2a", 0, 0, 0], ["N", "2d", 0.5, 0, 0.5]], "relaxed_in": "r²SCAN", "starting_structure": "a calculated one from the Alexandria database"}, "ground_state": {"method": "r²SCAN", "program": "dft", "energy_above_hull_meV_per_atom": 0, "magnetic_order": "none"}, "notes_on_the_results": {"notes": ["The free electrons' plasma energy is 3.49 eV (3.7 at 54° from a, 3.5 along b and 3.3 at 27° from c). The plasmon is given for light polarised in the direction in which the crystal conducts best. That polarisation's ε₁ first rises through zero at 1.57 eV, but with an ε₂ of 12 that is too damped to count as a plasmon. The lowest zero that is sharp, or has little loss, is the plasmon at 15.32 eV.", "Up to 8 eV, the mean ε₂ of the transitions between bands has a local peak of 10 at 6.0 eV. For light polarised in the direction in which the crystal conducts best, the ε₂ of the transitions between bands is already over 1 at 0.3 eV, the lowest energy that is looked at, so no onset is given. A clear window, in which it stays under 1 just above the plasmon, is looked for only where the plasmon lies under 5 eV.", "At 633 nm, by axis, ε is 4.3 + 12i at 54° from c, 5.0 + 20i along b and 5.7 + 20i at 27° from a. Depending on the polarisation, the reflectance runs from 39 to 50%, a contrast of 11 points.", "Between 0.5 and 5 eV, a small sphere of it in water absorbs with its most prominent peak at 4.76 eV, where its cross-section for each volume is 55 μm² per μm³ and ε is −0.59 + 7.6i for the polarisation that absorbs most. The sphere's plasmon needs ε₁ near −3.5 and a small ε₂.", "From 0.63 eV to 1.58 eV, ε₁ is negative for one polarisation and positive for another, and that is the widest of several such stretches. But to count as hyperbolic it has to be larger in size than ε₂ in both, and no such range is 0.05 eV wide. Within that stretch it comes nearest at 0.96 eV, where ε is −7.9 + 20i at 58° from c and 9.4 + 23i along b."]}, "run_times": {"this_property": ["r²SCAN single point with independent-particle optics (12 atoms, 360 k-points, 89 empty bands): 25 min on 16 vCPUs (AMD EPYC)."]}}